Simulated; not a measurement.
{"formula": "La3ONS2", "space_group": "C2/m", "property": "refractive index and optical absorption", "method": {"name": "r²SCAN by independent particles, moved to HSE06's gap, without excitons, local fields, phonons or spin–orbit coupling", "program": "dft", "known_error": "In our tests on 54 crystals with direct gaps over 1.2 eV, it missed the refractive index measured below the gap by 3% on average, while Abbe numbers were about a quarter too high, and absorption near the edge was often only half the measured."}, "notes": ["r²SCAN misplaces the f levels of La, so the transitions from or to them are unreliable.", "The onsets share the error of HSE06's gap. In our tests on 150 semiconductors to which it gave 1 to 4 eV, HSE06 missed the measured gap by 0.3 eV on average, and was up to about 1 eV too narrow in ionic ones.", "Coordinates of k are in the reciprocal axes of the conventional cell.", "The remaining notes are on the crystal's structure and ground state.", "The gap in r²SCAN is typically 20 to 30% too narrow, by our tests."], "structure": {"cell": {"a": 15.88, "b": 4.091, "c": 10.07, "beta": 97.78}, "sites": [["La", "4i", 0.0447, 0, 0.2696], ["La", "4i", 0.2014, 0, 0.6706], ["La", "4i", 0.3854, 0, 0.0481], ["O", "4i", 0.4663, 0, 0.8565], ["N", "4i", 0.1013, 0, 0.8105], ["S", "4i", 0.2108, 0, 0.1552], ["S", "4i", 0.369, 0, 0.5235]], "relaxed_in": "r²SCAN", "starting_structure": "a calculated one, made by putting other elements into a structure from the Materials Project or the Crystallography Open Database and relaxing it with the learned potential PET-OMat"}, "values": {"refractive_index_at_long_wavelengths": 2.32, "electronic_permittivity": 5.39, "refractive_index_at_589_nm": 2.44, "refractive_index_at_589_nm_by_polarisation": {"nearly perpendicular to the ab plane": 2.43, "along b": 2.44, "at 4° from a": 2.44}, "birefringence_at_long_wavelengths": 0.019, "birefringence_at_589_nm": 0.014, "abbe_number": 15, "onset_of_direct_absorption_at_1_per_μm_eV": 3.22, "onset_above_band_gap_eV": 0.3, "onset_of_direct_absorption_at_10_per_μm_eV": 3.76, "direct_absorption_at_589_nm_per_μm": 0, "efficiency_of_an_ideal_solar_cell_0.5_μm_thick_by_direct_absorption_percent": 2.7}, "ground_state": {"method": "r²SCAN", "program": "dft", "energy_above_hull_meV_per_atom": 4, "magnetic_order": "none"}, "notes_on_the_results": {"notes": ["Every transition is moved up by 0.64 eV, which makes the least direct gap 2.92 eV, as in HSE06. That is also its band gap.", "The transition across r²SCAN's least direct gap, at the zone-boundary point k = (1, 0, 0), is forbidden or nearly so: its Kane energy 2|p|²/m is under 0.01 eV. The first transition at that point whose mean Kane energy is 1 eV or more lies 1.85 eV higher.", "The polarisations' onsets lie close together: their spread, from where one reaches 1 per μm to where all do, is 0.08 eV.", "Up to 10 eV, the mean ε₂, smoothed, has a peak of 6.8 at 6.5 eV.", "Sunlight (AM1.5G) offers 2.3 mA/cm² above the band gap of 2.92 eV, of which a film 500 nm thick on a mirror, with no reflection at its front, absorbs 1.1. With only the radiative loss of a perfect absorber with that gap, a film's efficiency would be 2.7%."]}, "run_times": {"this_property": ["HSE06 single point with band energies (14 atoms, 36 k-points, bands at 6 k-points): 31 s on 16 vCPUs (AMD EPYC).", "r²SCAN single point with independent-particle optics, 2 runs (14 atoms, 60 k-points): 24 s (1 k-point for the optics, 96 empty bands) and 13 min (133 empty bands) on 4 vCPUs (AMD EPYC).", "Together these used 63 vCPU-minutes."]}}